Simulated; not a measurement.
{"subject": "Segregation of P in place of Al to the coincidence interface of Al-terminated θ-CuAl2(001) with Ti(0001)", "series": ["Guests in place of Al at the coincidence interface of Al-terminated θ-CuAl2(001) with Ti(0001), in which the guest changes", "P in place of Al at the interfaces of CuAl2 (θ phase), in which the other material or the faces that meet changes"], "method": "Plane-wave PAW r²SCAN, at a cutoff of 450 eV, with no spin–orbit coupling, zero-point energy or entropy. The periodic cell has 150 sites and one guest for every 1.08 nm² of the interface, 8.5 Å from its images. Its size is fixed, and its second interface, whose atoms are held, is 12.4 Å away across the CuAl2. The learned potential PET-MAD proposed forms at the interface from 99 starts. r²SCAN relaxed 8 of those forms, mostly the likeliest to be lowest. The perfect crystal, in a cell of 96 sites, was searched likewise. Throughout, the perfect crystal included, the guest replaces one Al atom. It may prefer another sort of site, which isn't compared here. A guest beside a vacancy wasn't tried, and a large one may lie lower there. Nor was it tried on the sites of the Ti or inside that, where it may lie lower. Relaxations ran to 0.015 eV/Å, looser than the program's default, on 4 k-points with a Gaussian smearing of 0.25 eV. Each energy is a single point on 26 k-points, at a smearing of 0.15 eV, with a search for lower electronic states, extrapolated to no smearing. In those the program solves a few k-points and interpolates to the rest, which isn't its default, and the search's trials take a coarser mesh. The other cells' meshes are about as dense. The other methods are such single points on r²SCAN's lowest structures, scaled to their own volume of CuAl2: PBEsol (360 eV, lengths × 1.0011) and RPBE (360 eV, lengths × 1.0199). Neighbours are an element's atoms up to 1.25 times as far as its nearest. A Bader charge is left out where the program warned that the basins are ill-defined. A segregation energy is a form's energy less that of the guest's lowest form in the perfect crystal, so a negative one means that the interface binds it. Whether the guest would dissolve or precipitate isn't tested.", "known_errors": "In our tests on 6 cases at interfaces, twice the area moved the lowest segregation energy by 0.04 eV on average (8% of the mean size, and at most 0.11 eV), and the change in the work of separation by 0.07 eV on average (8% of the mean size, and at most 0.18 eV). Harder searches on other potentials found a form over 0.05 eV lower, in the bulk or at the interface, in none of 20 random cases, and on the faces in 4 of 20. None of those tests had a compound wire or SiO2. ", "lab_check": "Too few measurements could be compared to pass or fail our segregation energies at interfaces. Against the only one, a loosely measured enthalpy at Al's interface with Al₂O₃, r²SCAN bound the guest too weakly, by 57% of the measured size.", "clean_interface": {"method": "r²SCAN", "surface_cells_of_wire_and_partner": [3, 15], "angle_between_their_shortest_lattice_vectors_deg": 15.0, "wire_strain_percent": 0, "partner_principal_strains_percent": [0.1, -3.6], "wire_thickness_A": 12.4, "partner_thickness_A": 9.3, "wire_atoms_in_a_full_layer": 18, "wire_atoms_added_at_the_interface": 0, "wires_outer_layers": [{"atoms": 18, "spacing_from_the_partners_first_layer_A": 2.48}], "pairs_across_the_interface": {"Al-Ti": {"shortest_A": 2.63, "within_3.37_A": {"pairs_per_nm2": 43.5, "mean_A": 2.87}}, "Cu-Ti": {"shortest_A": 2.8, "within_3.5_A": {"pairs_per_nm2": 5.6, "mean_A": 2.9}}}, "work_of_separation_J_m2": 3.29, "parted_face": "The faces keep the interface's own arrangement or number of atoms, so they aren't both perfect.", "work_of_adhesion_against_a_perfect_face_J_m2": 3.26, "work_of_parting_one_layer_within_the_wire_J_m2": 2.17, "partner": "Every layer of it has distorted, by 0.51 to 0.76 Å.", "doubts": ["Some of these results are doubtful; see the notes after them."], "found_by": "learned potentials' searches over translations and the number of the wire's formula units, with the lowest forms relaxed in r²SCAN. The orientation and termination were chosen, and the interface was kept sharp.", "notes_on_the_results": {"doubts": ["It has an electronic state 0.10 eV a cell below the one in which it was relaxed."]}}, "doubts": ["Some of these results are doubtful; see the notes after them."], "in_the_perfect_crystal": [{"form": "in place of Al", "r²SCAN": {"site_without_the_guest": {"neighbours": "4 Cu at a mean 2.56 Å and 11 Al at a mean 3.04 Å", "Voronoi_volume_A3": 15.6}, "guest_off_that_site_A": 0.88, "guest_to_neighbours_A": {"Cu": [2.38, 2.38], "Al": [2.44, 2.47, 2.47, 2.66]}, "guest_Voronoi_volume_A3": 15.4, "largest_move_of_the_host_A": 0.17, "guest_Bader_charge_e": -1.75}}], "at_the_interface": [{"form": "off its site, 0.8 Å from the plane, with one Al site left empty 2.0 Å away", "such_places_per_nm2": 0.93, "r²SCAN": {"site_without_the_guest": {"neighbours": "2 Cu at a mean 2.60 Å, 3 Ti at a mean 2.81 Å and 6 Al at a mean 2.86 Å", "Voronoi_volume_A3": 16.1}, "guest_off_that_site_A": 2.01, "guest_to_neighbours_A": {"Cu": [2.41, 2.56], "Ti": [2.44, 2.63, 2.65, 2.76], "Al": [2.53, 2.57, 2.64]}, "guest_Voronoi_volume_A3": 14.4, "largest_move_of_the_host_A": 1.38, "segregation_energy_eV": -1.46}}, {"form": "in place of Al, 0.6 Å from the plane (the roomiest site)", "such_places_per_nm2": 0.93, "r²SCAN": {"site_without_the_guest": {"neighbours": "2 Cu at a mean 2.51 Å, 4 Al at a mean 2.81 Å and 4 Ti at a mean 2.92 Å", "Voronoi_volume_A3": 16.6}, "guest_off_that_site_A": 1.42, "guest_to_neighbours_A": {"Cu": [2.31], "Al": [2.42, 2.61, 2.87], "Ti": [2.46, 2.47, 2.53, 2.65]}, "guest_Voronoi_volume_A3": 14.3, "largest_move_of_the_host_A": 0.64, "segregation_energy_eV": -1.44}}, {"form": "off its site, 0.8 Å from the plane, with one Al site left empty 2.7 Å away", "such_places_per_nm2": 0.93, "r²SCAN": {"site_without_the_guest": {"neighbours": "4 Cu at a mean 2.56 Å and 11 Al at a mean 3.04 Å", "Voronoi_volume_A3": 15.6}, "guest_off_that_site_A": 2.68, "guest_to_neighbours_A": {"Cu": [2.34, 2.82], "Al": [2.47, 2.5, 2.54], "Ti": [2.49, 2.55, 2.67, 2.71]}, "guest_Voronoi_volume_A3": 14.2, "largest_move_of_the_host_A": 1.51, "segregation_energy_eV": -1.39}}, {"form": "off its site, 0.9 Å from the plane, with one Al site left empty 2.2 Å away", "such_places_per_nm2": 0.93, "r²SCAN": {"site_without_the_guest": {"neighbours": "2 Cu at a mean 2.64 Å, 4 Ti at a mean 2.94 Å and 6 Al at a mean 2.87 Å", "Voronoi_volume_A3": 16.1}, "guest_off_that_site_A": 2.19, "guest_to_neighbours_A": {"Cu": [2.38, 2.54], "Ti": [2.42, 2.58, 2.65, 2.84], "Al": [2.53, 2.57, 2.58]}, "guest_Voronoi_volume_A3": 14.2, "largest_move_of_the_host_A": 1.45, "segregation_energy_eV": -1.38}}, {"form": "in place of Al, 0.4 Å from the plane", "such_places_per_nm2": 0.93, "r²SCAN": {"site_without_the_guest": {"neighbours": "2 Cu at a mean 2.56 Å, 4 Ti at a mean 2.84 Å and 6 Al at a mean 2.89 Å", "Voronoi_volume_A3": 15.6}, "guest_off_that_site_A": 0.68, "guest_to_neighbours_A": {"Cu": [2.38], "Ti": [2.46, 2.5, 2.52, 2.62], "Al": [2.47, 2.55, 2.71, 2.71]}, "guest_Voronoi_volume_A3": 13.2, "largest_move_of_the_host_A": 0.91, "segregation_energy_eV": -1.22}}, {"form": "in place of Al, 1.0 Å from the plane (the tightest site)", "such_places_per_nm2": 0.93, "r²SCAN": {"site_without_the_guest": {"neighbours": "2 Cu at a mean 2.48 Å, 6 Al at a mean 2.84 Å and 4 Ti at a mean 2.75 Å", "Voronoi_volume_A3": 14.2}, "guest_to_neighbours_A": {"Cu": [2.37, 2.7], "Ti": [2.51, 2.51, 2.54, 2.6], "Al": [2.58, 2.7, 2.75, 2.8, 3.08]}, "guest_Voronoi_volume_A3": 13.3, "largest_move_of_the_host_A": 0.2, "segregation_energy_eV": -0.96}}], "lowest_form": {"segregation_energy_eV": {"r²SCAN": -1.46, "PBEsol": -1.38, "RPBE": -1.28}, "agreement": "The methods agree on the sign. In r²SCAN, PBEsol and RPBE the interface binds the guest. They span 0.18 eV, or 12% of the largest."}, "cohesion": {"method": "The cell is parted between its two materials by 13 Å of vacuum, with a dipole correction, and relaxed. The change in the work of separation is the guest's energy on the faces less that in its lowest form at the interface (Rice and Wang's measure), so a positive one strengthens it and a negative one embrittles it. This is ideal brittle parting, with no plasticity, and it matters only as far as the guest gathers there. r²SCAN relaxed 12 of the potential's forms on the faces. The two materials stay joined at the cell's second interface.", "lab_check": "This sort missed its lab check, of the sign of a guest's effect on adhesion. With the guest in the lowest form that counted on either face, r²SCAN (in some cases r²SCAN+rVV10) had the right sign in 12 of 13 cases where it lowers a measured adhesion, and in 6 of 11 where it raises one (3 of 11 before we found values on oxides' faces unsound, and stopped counting them). With the guest kept on the wire's face those were 9 of 13 and 9 of 11. Most of the measurements are loose, and a bare face can be far more reactive than a real one.", "doubts": ["Some of these results are doubtful; see the notes after them."], "with_the_guest_on_the_face_of_the_wire": {"form": "in place of Al, 0.4 Å beneath the outermost plane of the face of CuAl2, though open to the vacuum", "r²SCAN": {"site_without_the_guest": {"neighbours": "2 Cu at a mean 2.48 Å and 5 Al at a mean 2.88 Å"}, "guest_off_that_site_A": 0.47, "guest_to_neighbours_A": {"Cu": [2.37, 2.37], "Al": [2.44, 2.56, 2.57, 2.67]}, "largest_move_of_the_host_A": 0.23, "guest_Bader_charge_e": -1.66, "change_in_work_function_eV": -0.02}}, "with_the_guest_on_the_face_of_the_other_material": {"form": "1.3 Å beyond the outermost plane of the face of Ti, with one Al site left empty on the other face", "r²SCAN": {"site_without_the_guest": {"neighbours": "2 Cu at a mean 2.46 Å and 8 Al at a mean 3.00 Å"}, "guest_to_neighbours_A": {"Ti": [2.41, 2.42, 2.57, 2.58]}, "largest_move_of_the_host_A": 0.36, "change_in_work_function_eV": 0.1, "segregation_energy_eV": -2.45}, "change_in_work_of_separation_eV_per_guest": {"r²SCAN": -0.99, "PBEsol": -0.68, "RPBE": -0.88}}, "notes_on_the_results": {"doubts": ["In r²SCAN, PBEsol and RPBE, on the faces, the cell without the guest is magnetic, and the guest can change its moments.", "The clean CuAl2 parts more easily within itself, so this isn't where the joint would break, and its own atoms may also gain by staying on the other face.", "So its faces are metastable, and the value of a guest that disturbs them is unsure by up to about 0.3 eV."]}}, "structure": {"about": "The lowest form at the interface, relaxed in r²SCAN, in Å, from the guest outwards. The interface is normal to z.", "cell": [[6.001, 6.001, 0.0], [-12.001, 6.001, 0.0], [-1.724, -0.366, 21.631]], "atoms": "P 0.00 0.00 0.00; Cu -1.80 -1.06 -1.19; Ti -1.84 0.30 1.58; Al 2.50 0.42 -0.05; Cu 0.96 1.95 -1.36; Al 1.65 -1.94 -0.33; Ti 1.32 -0.83 2.11; Al 0.15 -0.13 -2.63; Ti 0.71 2.05 1.51; Ti -0.69 -2.43 1.11; Al -0.45 3.74 -0.20; Al -2.81 0.88 -2.62; Al -0.92 -3.10 -2.46; Al -1.04 2.87 -2.69; Al -4.04 -0.51 -0.31; Al 2.04 -2.05 -2.90; Ti -0.76 -1.18 3.90; Ti -1.99 2.89 2.27; Al 3.01 2.93 -0.24; Al 3.15 0.97 -2.67; Cu -1.84 -1.12 -3.76; Cu 3.99 -1.19 -1.35; Cu 1.07 1.89 -3.81; Cu 1.11 -4.05 -1.33; Ti 1.82 -3.70 1.63; Ti 3.95 -1.41 1.46; Ti -3.25 -1.98 2.30; Al -3.14 3.15 -0.18; Ti 3.67 1.54 2.04; Ti 1.72 1.11 4.04; Ti -0.91 1.44 4.41; Ti -4.46 1.52 1.50; Ti -3.14 0.03 4.04; Al -3.87 -2.10 -2.65; Al 5.10 0.96 -0.20; Al -0.95 0.93 -5.02; Al 3.54 -3.81 -0.40; Cu -4.78 1.77 -1.43; Ti 0.39 -3.63 3.99; Al 0.14 -2.07 -5.04; Ti 2.64 -2.22 4.23; Al 2.09 -0.13 -5.04; Ti 0.61 3.58 4.09; Cu -2.10 5.05 -1.44; Cu 1.05 -4.10 -3.84; Cu 4.12 -1.12 -3.81; Ti 4.16 -0.06 4.14; Ti -2.17 -3.40 4.61; Ti -5.74 -0.92 1.97; Al -4.05 3.95 -2.70; Ti 1.16 -0.72 6.14; Ti -2.49 5.65 1.40; Al -3.90 -0.19 -4.99; Al 0.15 3.96 -5.00; Ti -4.18 2.46 4.16; Al -2.84 2.84 -5.03; Al -5.84 -0.24 -2.71; Cu -4.88 1.85 -3.82; Al -6.46 0.52 -0.20; Ti -4.58 4.11 2.03; Al 5.95 -2.59 -0.09; Al 3.09 -5.01 -2.79; Cu -1.95 4.92 -3.84; Ti -1.90 4.78 4.06; Al 5.09 -3.18 -2.66; Al 3.15 2.86 -5.00; Ti 6.17 0.27 2.32; Al 6.04 -0.07 -2.65; Cu 1.14 1.88 -6.22; Cu -1.85 -1.14 -6.24; Al 3.15 -3.19 -5.07; Ti -1.47 -0.37 6.62; Ti 2.88 -4.80 3.98; Ti 0.84 1.93 6.61; Ti 5.38 -2.39 4.00; Ti -0.36 -2.78 6.60; Al 5.02 0.98 -5.03; Ti -5.80 0.30 4.38; Al 0.21 -0.17 -7.32; Ti -2.41 2.95 6.28; Ti -3.64 -1.84 6.15; Ti 3.31 0.77 6.65; Cu 4.11 -1.10 -6.19; Cu 1.06 -4.06 -6.27; Al 7.55 -0.30 -0.39; Ti -7.11 1.77 2.13; Ti -3.99 0.82 6.53; Al -2.83 0.90 -7.34; Al -0.91 2.92 -7.36; Ti 2.11 -3.91 6.67; Al 2.20 -2.13 -7.43; Ti 4.36 -1.64 6.55; Cu -4.87 1.87 -6.21; Cu -1.92 4.91 -6.22; Al 6.16 -2.08 -5.02; Al -0.94 -3.17 -7.57; Al 3.15 0.82 -7.64; Al -3.92 -2.04 -7.39; Al -6.93 0.94 -5.03; Ti 5.95 0.58 6.30; Ti -1.28 1.54 8.55; Ti 7.46 -0.92 4.65; Cu 1.02 1.93 -8.61; Cu -1.84 -1.00 -8.69; Ti -5.13 3.22 6.68; Ti 1.70 0.64 8.84; Ti 2.28 -2.09 8.64; Ti -6.24 -1.56 6.61; Al -3.93 3.90 -7.41; Ti -3.38 -0.63 8.61; Ti -2.47 -3.21 8.35; Ti -0.47 -1.36 9.28; Al -5.87 -0.15 -7.36; Al 8.00 -0.14 -5.08; Al 5.09 -3.27 -7.33; Al 3.09 -5.08 -7.43; Al 6.16 -0.13 -7.30; Ti -7.27 1.76 6.02; Cu 4.31 -1.34 -8.55; Cu 1.21 -4.05 -8.72; Ti 0.79 3.30 9.12; Al 0.86 -1.41 -9.61; Ti 0.23 -4.23 8.86; Ti -1.93 4.25 8.80; Cu -4.87 1.83 -8.62; Cu -1.95 4.96 -8.62; Al -2.51 2.55 -9.55; Ti 4.48 -0.47 9.22; Ti -3.98 2.09 9.28; Ti -6.05 0.35 8.38; Ti 4.89 -3.18 8.60; Al -0.63 0.72 -10.57; Al 3.19 2.81 -9.74; Cu 0.02 0.86 10.81; Ti 2.96 -4.96 9.23; Ti -8.72 -0.38 6.64; Al 0.23 3.29 -10.55; Ti 7.19 -0.84 8.49; Al 3.62 -0.35 -10.56; Cu 2.81 -2.76 -10.45; Al -3.27 -0.09 -10.70; Cu -2.99 -2.06 10.69; Al -0.08 -3.85 -10.79; Cu 6.19 -0.16 -9.74; Al -6.08 0.14 -10.12; Al 5.32 -2.60 -10.45; Cu -3.55 4.40 10.69; Cu -6.41 1.53 10.66; Al 7.84 -1.74 -10.81; Al 8.65 0.74 -10.40"}, "notes_on_the_results": {"doubts": ["A form that counts at the interface moves three or more of the host's atoms by over 0.6 Å in this narrow cell, so its energy may depend on the coverage. ", "In r²SCAN, at the interface, the cell without the guest is magnetic, which may be an artefact."]}, "run_times": ["relaxations with the learned potential PET-MAD, which propose the guest's sites, 3 runs (96 to 150 atoms): 62 to 465 s each on 16 vCPUs (AMD EPYC, Intel Xeon).", "r²SCAN relaxation, 20 runs (96 to 150 atoms): 84 to 4,087 s each on 8 vCPUs (AMD EPYC, AMD EPYC 9755, Intel Xeon).", "r²SCAN single point, with a search for lower electronic states, in the DFT code, 2 runs (96 atoms): 353 to 375 s each on 8 vCPUs (AMD EPYC).", "PBEsol stresses of the perfect crystal, for its lattice, in the DFT code (6 atoms): 51 s on 16 vCPUs (AMD EPYC).", "PBEsol single point, with a search for lower electronic states, in the DFT code, 2 runs (96 atoms): 158 to 202 s each on 8 vCPUs (AMD EPYC, Intel Xeon).", "RPBE stresses of the perfect crystal, for its lattice, in the DFT code (6 atoms): 49 s on 16 vCPUs (AMD EPYC).", "RPBE single point, with a search for lower electronic states, in the DFT code, 2 runs (96 atoms): 138 to 186 s each on 8 vCPUs (AMD EPYC, Intel Xeon).", "r²SCAN single point, with a search for lower electronic states, in the DFT code (150 atoms): 2,812 s on 16 vCPUs (AMD EPYC).", "r²SCAN single point, with a search for lower electronic states, in the DFT code, 7 runs (150 atoms): 61 to 146 s each on one H100.", "r²SCAN single point, with a search for lower electronic states, in the DFT code, 2 runs (150 atoms): 1,146 to 2,208 s each on 32 vCPUs (AMD EPYC, Intel Xeon).", "PBEsol single point, with a search for lower electronic states, in the DFT code, 3 runs (150 atoms): 28 to 83 s each on one H100.", "PBEsol single point, with a search for lower electronic states, in the DFT code (150 atoms): 480 s on 16 vCPUs (AMD EPYC).", "RPBE single point, with a search for lower electronic states, in the DFT code, 3 runs (150 atoms): 35 to 118 s each on one H100.", "RPBE single point, with a search for lower electronic states, in the DFT code (150 atoms): 1,180 s on 16 vCPUs (Intel Xeon).", "r²SCAN relaxation (150 atoms): 1,210 s on 16 vCPUs (AMD EPYC).", "r²SCAN relaxation, 19 runs (150 atoms): 37 to 109 s each on one H100.", "r²SCAN single point, with a search for lower electronic states, in the DFT code (150 atoms): 88 s on one H200.", "PBEsol single point, with a search for lower electronic states, in the DFT code (150 atoms): 78 s on one H200.", "RPBE single point, with a search for lower electronic states, in the DFT code (150 atoms): 129 s on one H200."]}